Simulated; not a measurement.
{"formula": "Pd2P2O7", "space_group": "C2/m", "property": "band gap under pressure", "method": {"name": "r²SCAN, from cells of slightly less and more volume with the shape and atoms relaxed, at 0 K", "program": "dft", "known_error": "In our tests of r²SCAN on nine mostly stiff crystals without moments, the gap's dE/d ln V was on average 1.0 eV from the measured one and its dE/dP 7 meV per GPa, though a soft crystal's error per GPa can be many times that."}, "caution": "Some of these results are doubtful; see the notes after them.", "values": {"gap_slope_with_pressure_meV_per_GPa": 3.4, "gap_slope_with_log_volume_eV": -0.15, "least_direct_gap_slope_with_log_volume_eV": 0.01, "hydrostatic_bulk_modulus_GPa": 45.1}, "structure": {"cell": {"a": 7.978, "b": 8.468, "c": 4.498, "beta": 113.31}, "sites": [["Pd", "4g", 0, 0.3137, 0], ["P", "4i", 0.1746, 0, 0.4175], ["O", "2c", 0, 0, 0.5], ["O", "4i", 0.342, 0, 0.7476], ["O", "8j", 0.1802, 0.1491, 0.2387]], "relaxed_in": "r²SCAN", "starting_structure": "a calculated one from the Alexandria database"}, "ground_state": {"method": "r²SCAN", "program": "dft", "energy_above_hull_meV_per_atom": 46, "band_gap_eV": 1.04, "magnetic_order": "none"}, "notes_on_the_results": {"notes": ["With 2% less and more volume (steps of 0.02 in ln V), and the shape and atoms relaxed, the pressure changes by +0.98 and −0.83 GPa, which is a bulk modulus of 45.1 GPa. Each 1% of volume changes a by 0.23%, b by 0.07% and c by 0.97%, and the angles too.", "The r²SCAN gap changes by +1 meV when squeezed and by −5 meV when stretched, so dE/d ln V is −0.15 eV and dE/dP is 3.4 meV per GPa. The two sides differ, so that slope is rough.", "The least direct gap changes by −2 meV when squeezed and by −2 meV when stretched, so its dE/d ln V is 0.01 eV and its dE/dP is −0.2 meV per GPa. The two sides differ, so that slope is rough.", "A slope of under 1 eV in the volume is within the method's error, so even its sign is unsure.", "The remaining notes are on the crystal's structure and ground state.", "The crystal lies 46 meV per atom above another structure of this formula, one from the Materials Project in space group C2/c.", "In our tests on compounds of Rh, Ir, Pd, Pt or Au with oxygen or a halogen, so narrow a gap in r²SCAN was typically 45 to 65% narrower than HSE06's, which may itself be too wide."]}, "run_times": {"this_property": ["r²SCAN relaxation in a fixed cell, 7 runs (11 atoms, 288 k-points): from 11 s (1 step) to 28 s (6 steps) on 16 vCPUs (Intel Xeon), summing to 2.1 min.", "r²SCAN single point with band energies, 3 runs (11 atoms, 75 k-points): from 15 s (bands at 69 k-points) to 16 s (bands at 70 k-points) on 4 vCPUs (Intel Xeon), summing to 46 s.", "Together these used 37 vCPU-minutes."]}}